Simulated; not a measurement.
{"formula": "Am2TiO3", "space_group": "Immm", "property": "magnetic ground state among collinear orders", "method": {"name": "r²SCAN+U (U = 1.4 eV on Ti)", "program": "dft", "known_error": "On oxides and halides with a U in our tests, it told rightly whether a magnet has a net moment or is an antiferromagnet in 158 of 184, missed measured ordered moments by 0.3 μB on average, and gave an order to 10 of 11 that really have none."}, "notes": ["The moments are spins alone, and a site's is that within a sphere whose radius is about 0.4 of its atom's shortest bond.", "The values with spin–orbit coupling rest on a further run, with no atom moved and the spins started along c. All the others leave it out.", "Nearly all the compounds of Am from which the hull is built are copies of like elements' compounds, so a missing competing phase is likelier than usual.", "A partly filled 5f shell has several states in r²SCAN, and a calculation can end in one that is up to 0.1 eV per atom above the lowest, with another gap and another ranking of the magnetic orders. In our tests, r²SCAN's volumes for metals with moments on americium ran from 4 to 15% too large. In our tests against measurement, r²SCAN bound trivalent americium too weakly, by about 0.8 eV for each Am atom, and tetravalent by 0.4. So it can make americium divalent where it really isn't.", "The moments on americium are the spins alone, without the orbital moment. In trivalent americium, the usual kind, the orbital moment cancels the spin, so americium may really have no moment.", "DFT can miss strong correlation in the 5f bands of americium, so the real states at the Fermi level may be quite different."], "caution": "Some of these results are doubtful; see the notes after them.", "structure": {"cell": {"a": 3.58, "b": 3.933, "c": 12.57}, "sites": [["Am", "4i", 0, 0, 0.354], ["Ti", "2a", 0, 0, 0], ["O", "2d", 0.5, 0, 0.5], ["O", "4i", 0, 0, 0.1588]], "relaxed_in": "r²SCAN+U (U = 1.4 eV on Ti)", "starting_structure": "a guess, made by putting other elements into another crystal's structure, with its cell estimated from like compounds, by learned potentials and a fit to DFT's volumes"}, "values": {"magnetic_order": "antiferromagnetic", "kind_of_order_is_decided_in_this_method": true, "net_moment_μB_per_formula_unit": 0.0, "site_moments_μB": {"Am": [5.99, -5.99]}, "with_spin_orbit": {"sizes_of_spin_moments_μB": {"Am": 5.77}}, "without_it_on_the_same_k_points": {"sizes_of_spin_moments_μB": {"Am": 5.99}}, "list_of_orders": [{"order": "the ground state's order (spins opposed in none of the Am–Am pairs at 3.60 Å, 3/5 at 3.71 Å, all at 5.16 Å and all at 5.34 Å)", "energy_meV_per_magnetic_atom": -3.9}, {"order": "spins opposed in none of the Am–Am pairs at 3.60 Å, all at 3.71 Å, all at 5.16 Å and none at 5.34 Å (0.1 μB on Ti)", "energy_meV_per_magnetic_atom": -0.2}, {"order": "parallel spins (0.4 μB on Ti)", "energy_meV_per_magnetic_atom": 0}]}, "ground_state": {"method": "r²SCAN+U", "program": "dft", "energy_above_hull_meV_per_atom": 38}, "notes_on_the_results": {"notes": ["By their coarse meshes of k-points, the list's energies can be several meV off.", "The lowest calculated mixture of competing phases rests on the fitted energy of Ti, with which that metal's compounds are usually off by 0.1 eV for each of its atoms, and seldom by over 0.3. Alloys and other metal-rich compounds of Ti are left out in r²SCAN+U, and one of them might lower the mixture.", "Spins are parallel out to 3.58 Å, and opposed in all of the Am–Am pairs at 3.67 Å and in half at 3.73 Å. The spins form (011) layers 1.1 to 2.7 Å apart, two up and two down. The pairs that O bridges at over 140° are Am–O–Am at 5.13 Å (180°) and 5.32 Å (173°), all opposed.", "This is the lowest state found from 13 collinear starts. The list's distances and energies, per Am, are from rougher runs with fewer k-points, on the structure relaxed from parallel spins. With the two compared states relaxed and with the full k-points, this state lies 8.9 meV per Am below parallel spins. The list leaves out further states, from +5.2 up.", "In its magnetic order, a distortion strains the crystal by up to 0.2% and shifts atoms by up to 0.01 Å, which is averaged out in the structure that is given.", "The crystal comes out as a metal with its U, which suits insulators: a U favours moments, and an order of charges or orbitals that would open a gap can be missed.", "Spin–orbit coupling takes the ground state's density of states at the Fermi level from 0.25 to 0.45 per eV per atom."]}}